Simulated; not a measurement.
{"formula": "Ag3Zn2Ga3", "space_group": "P-1", "property": "Bader charges", "method": {"name": "r²SCAN, with Bader's analysis of the density", "program": "our DFT code", "known_error": "In our tests on over 100 crystals, our DFT code's and VASP's mean charges of an element differed by 0.01 e in the median, and by about 0.3 e at most, in perchlorates, where our DFT code's match a calculation with all the electrons."}, "notes": ["Sites are numbered by element in the order of the structure's list, and are given only where an element's atoms differ by 0.05 e or more.", "A Bader charge is not an oxidation state: in a salt it's usually smaller, and in an alloy it also counts how the atoms share the space.", "Our own script averages the atoms' charges, and gives any maximum of the density on a bond between two like atoms of a non-metal or metalloid to those atoms.", "Electrons between the atoms, as in an electride, count as an atom's unless the density has a maximum there."], "structure": {"cell": {"a": 4.007, "b": 4.148, "c": 8.472, "alpha": 95.22, "beta": 106, "gamma": 96.37}, "sites": [["Ag", "1a", 0, 0, 0], ["Ag", "2i", 0.3721, 0.8435, 0.7341], ["Zn", "2i", 0.2471, 0.2599, 0.5039], ["Ga", "1e", 0.5, 0.5, 0], ["Ga", "2i", 0.129, 0.651, 0.2622]], "relaxed_in": "r²SCAN", "starting_structure": "a calculated one from the Alexandria database"}, "values": {"mean_charges_e": {"Ag": -0.22, "Zn": 0.15, "Ga": 0.12}, "charges_of_unlike_sites_e": {"Ag1": -0.17, "Ag2": -0.24, "Ga1": 0.17, "Ga2": 0.09}, "mean_basin_volumes_Å3": {"Ag": 18.5, "Zn": 14.3, "Ga": 16.5}}, "ground_state": {"method": "r²SCAN", "program": "our DFT code", "energy_above_hull_meV_per_atom": 85, "magnetic_order": "none"}, "run_times": {"this_property": ["Our DFT code, r²SCAN single point with Bader charges (8 atoms, 660 k-points): 31 s on 16 vCPUs (Intel Xeon)."]}}